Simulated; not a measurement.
{"formula": "RhGe4P4", "space_group": "P1", "property": "orbital make-up of the electronic states", "method": {"name": "r²SCAN, with Löwdin's projections of the states", "program": "our DFT code", "known_error": "In our tests on 61 crystals, our DFT code and VASP agreed within 0.05 eV on a centre and 1 point on a share nine times in ten, but another choice of orbitals often changes a share by 10 to 60% of itself, and typically moves a centre by 0.1 eV, or by 0.3 for an early metal's d and 0.7 for a metal's p."}, "notes": ["Our DFT code projects the states on free atoms' orbitals, made orthogonal by Löwdin's method, and our own script averages over energy, so counts and shares are approximate.", "A shell's centre is the mean energy of the middle 80% of its filled states, over all its element's atoms, and its marks are the means around their 10% and 90% points. Its count includes its share of the bonds, so a formally empty shell has one too.", "Energies are from the Fermi level, and states are counted down to −12 eV, or −17 for Ge 4s, Ge 4p and P 3p. A shell may have gaps between its marks, so its centre is a mean and needn't be a level. Weight in a distant band can pull a mark far out, and the centre too.", "Densities of states are of both spins, and are converged to about 5%, except beside narrow peaks and in dips. Those at the Fermi level are averaged over about 0.1 eV, so beside a steep edge they take in its tail.", "The rest of the states lies in shells that aren't named, such as most elements' outer s, or in no orbital, as between the atoms. Most metals' empty p shells aren't projected on, so their neighbours' counts and shares take in part of that weight."], "values": {"filled_shells": {"Rh 4d": {"electrons_per_atom": 8.3, "centre_eV": -3.88, "lower_mark_eV": -6.1, "upper_mark_eV": -2.2}, "Ge 4s": {"electrons_per_atom": 1.4, "centre_eV": -9.84, "lower_mark_eV": -14.2, "upper_mark_eV": -4.0}, "Ge 4p": {"electrons_per_atom": 2.5, "centre_eV": -5.52, "lower_mark_eV": null, "upper_mark_eV": -2.5}, "P 3p": {"electrons_per_atom": 3.5, "centre_eV": -5.07, "lower_mark_eV": -9.6, "upper_mark_eV": -2.5}}, "states_at_the_fermi_level_per_eV_per_atom": 0.35, "mean_states_per_eV_per_atom_in_ranges_from_the_fermi_level": {"−1.5 to 0 eV": 0.074, "−0.3 to 0 eV": 0.27, "0 to 0.3 eV": 0.45, "0 to 1.5 eV": 0.49}, "shares_at_the_fermi_level_percent": {"P 3p": 23, "Rh 4d": 23, "Ge 4p": 20, "Ge 4s": 17, "the rest": 17}, "states_at_the_fermi_level_per_eV_per_atom_of_its_element": {"Rh 4d": 0.72, "Ge 4s": 0.13, "Ge 4p": 0.15, "P 3p": 0.18}}, "structure": {"cell": {"a": 5.126, "b": 5.859, "c": 6.358, "alpha": 84.93, "beta": 68.49, "gamma": 70.4}, "sites": [["Rh", "1a", 0, 0, 0], ["Ge", "1a", 0.2359, 0.3349, 0.4261], ["Ge", "1a", 0.355, 0.5805, 0.8817], ["Ge", "1a", 0.669, 0.7638, 0.2254], ["Ge", "1a", 0.8382, 0.9659, 0.6856], ["P", "1a", 0.1566, 0.0086, 0.3105], ["P", "1a", 0.3286, 0.2146, 0.7624], ["P", "1a", 0.6328, 0.3939, 0.1181], ["P", "1a", 0.7646, 0.6328, 0.5656]], "relaxed_in": "r²SCAN", "starting_structure": "a calculated one from the Open Quantum Materials Database"}, "ground_state": {"method": "r²SCAN", "program": "our DFT code", "energy_above_hull_meV_per_atom": 81, "magnetic_order": "none"}, "notes_on_the_results": {"notes": ["Part of Ge 4p lies far down, among the s bands, which pull its lower mark down to −12.3 eV, so that isn't given as a value.", "Within 1.5 eV of the Fermi level the density of states, per eV and atom and averaged over about 0.1 eV, is highest (0.56) at the upper end of that range. Unaveraged, it is under 0.002, as in a gap or a very light band, from about −1.79 to −0.69 eV."]}, "run_times": {"this_property": ["Our DFT code, r²SCAN single point with density of states (9 atoms, 336 k-points, 1,980-point k-mesh for the density of states): 1.8 min on 16 vCPUs (AMD EPYC)."]}}